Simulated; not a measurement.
{"formula": "Ag2CdGeS4", "space_group": "Pmn2_1", "property": "point defect", "of": {"defect": "Li on Cd's site"}, "method": {"name": "HSE06 supercell at one k-point, with the atoms held where r²SCAN left them after a search in PBEsol, and corrected for its size", "program": "VASP 6.6.1, with our DFT code for the band gap and the permittivities, and pydefect 0.10.1 for the correction", "known_error": "Only two deep acceptors' levels were checked, which were 0.06 and 0.13 eV deeper than measured."}, "notes": ["Charges from +1 to −1 were calculated, in a supercell of 48 atoms whose images lie 9.7 Å apart. There, at one mean-value k-point, away from Γ, VASP relaxed six defect structures with PBEsol, and then, with r²SCAN, the best at each charge that the defect held. A relaxation stops, often at its first step in the second functional, once it is predicted to gain under 4 meV more in the first or 8 meV in the second, and that gain is counted. One that runs out of steps may have up to 50 meV left. The size correction (after Kumagai and Oba) uses a static permittivity of 8.6 to 9.6 by axis.", "Only the nearest neighbours are listed, so longer bonds may be left out.", "A shallow level's depth isn't the hybrid's own, since the model takes its mass and permittivity from the study in r²SCAN.", "The remaining notes are on the crystal's structure and ground state.", "r²SCAN puts Cu's and Ag's filled d levels too high, so such a compound's gap is typically 0.6 to 1.1 eV too narrow, and can close."], "caution": "Some of these results are doubtful; see the notes after them.", "values": {"host_band_gap_eV": 1.76, "stable_charges": [0, -1], "transition_levels": [{"charges": "0/-1", "above_valence_band_eV": 0.11, "below_conduction_band_eV": 1.65, "kind": "shallow acceptor"}]}, "structure": {"cell": {"a": 7.79, "b": 7.096, "c": 6.656}, "sites": [["Ag", "4b", 0.242, 0.1725, 0], ["Cd", "2a", 0, 0.3583, 0.4812], ["Ge", "2a", 0, 0.6734, 0.9847], ["S", "2a", 0, 0.3809, 0.8657], ["S", "2a", 0, 0.68, 0.319], ["S", "4b", 0.2317, 0.8308, 0.8778]], "relaxed_in": "r²SCAN", "starting_structure": "a calculated one from the Materials Project"}, "ground_state": {"method": "r²SCAN", "program": "our DFT code", "energy_above_hull_meV_per_atom": 0, "magnetic_order": "none"}, "notes_on_the_results": {"notes": ["VASP then ran HSE06 on three of the defect's structures and on the perfect cell, with the atoms held. Those are the states that were stable in r²SCAN or might become so, and the hybrid hasn't tested any other charge. The valence-band top is the perfect cell's highest level, moved by r²SCAN's step from its k-point to the true top, and the gap of 1.8 eV is HSE06's by our DFT code.", "As the Fermi level rises through the gap, the defect's charge goes from 0 to −1. (0/−1) is shallow: no deeper state of its hole was found, and a hydrogen-like model with a calculated band mass of 0.68 free-electron masses binds it by roughly 0.11 eV. No positive state was found to be stable in the gap (though the crossing (+1/−1) lies only 0.06 eV inside the valence band).", "Counting from the valence-band top, the study from r²SCAN's energies, in the same gap, has (0/−1) shallow, about 0.11 eV from the valence-band top by a hydrogen-like model.", "At a charge of −1, it has 4 S at 2.44 to 2.53 Å, where Cd had 4 S at 2.52 to 2.58 Å.", "Another form of this crystal is 3 meV per atom lower, so this one may be unstable to a distortion that this supercell can't hold."]}, "run_times": {"this_property": ["Our DFT code, r²SCAN single point (16 atoms, 36 k-points): 12 s on 4 vCPUs (AMD EPYC).", "Our DFT code, HSE06 single point (16 atoms, 54 k-points): 1.9 min on 16 vCPUs (AMD EPYC).", "Our DFT code, r²SCAN single point with band energies (16 atoms, 54 k-points, bands at 4 k-points): 22 s on 4 vCPUs (AMD EPYC).", "Our DFT code, r²SCAN DFPT Γ-point phonons, permittivity and Born charges with their ground state (16 atoms, 72 k-points, 294-point k-mesh for the density and further k-points of its own for the field's response): 6.5 min on 16 vCPUs (Intel Xeon).", "pydefect, finite-size charge corrections, 8 runs: 2 to 3 s each on 4 vCPUs, summing to 18 s.", "Its runs, timed or not, include those on the perfect crystal, and the semilocal search for the defect's structures."]}}